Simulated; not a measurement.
{"fragment": "AlCpI2", "formula": "AlC5H5I2", "abbreviations": {"Cp": "cyclopentadienyl, C5H5"}, "face": "Al₃Sc(111)", "about": "Part of a network of reactions for the thermal atomic layer deposition of Al3Sc on itself. The slab was cut from the crystal at rev-vdW-DF2's lattice (a = 4.094 Å), and is 7.3 Å thick, with its lowest 50% of atoms held and Al and Sc outermost. In rev-vdW-DF2 it had the lowest surface energy of 9 endings of 5 low-index faces that aren't polar, each in its smallest cell, at chemical potentials midway between those of the film's equilibria with its two neighbouring solids. In rev-vdW-DF2's tests of this slab with Cl, CO and an adatom, a finer k-mesh than the energies' moved an energy of adsorption by up to 0.03 eV (2.3%), a wider cell (where the site was the same) by 0.04 eV (2.8%), and more held layers by 0.11 eV (7.6%), where the percentages are of those energies' mean size.", "method": "Plane-wave PAW DFT. rev-vdW-DF2 made the structures and vibrations, from starts that learned potentials proposed, and r²SCAN+rVV10, optB88-vdW and RPBE are single points on those structures. optB88-vdW is close kin to rev-vdW-DF2, so their agreement shows little, and RPBE has no dispersion, so it binds large fragments too weakly. A star marks what is adsorbed. Each fragment is alone in its cell on a clean face, where a film that grows is crowded and rough. Energies are electronic, with no zero-point energy unless they say so. The slab is Al48Sc16, with its lowest 32 atoms held, in a cell of 1.16 nm² by 25 Å, with a dipole correction. Its k-mesh is 2×2 shifted for structures and 3×3 shifted for energies, which are extrapolated from a Gaussian smearing of 0.2 eV. Each energy had a search for lower electronic states. rev-vdW-DF2's also tested for a magnet, and the other methods have spin only where it found one. Free molecules and solids were relaxed in rev-vdW-DF2 too, in cells and meshes of their own, and each method has one cutoff for them and the slab. Atoms count as bonded within 1.22 times the sum of their covalent radii plus 0.1 Å, and hollows of different stacking aren't told apart. Wavenumbers are with the slab held still, so by the reduced mass the stretch of a bond to one of its atoms is too low, by up to about half where that atom is much the lighter.", "search": "The learned potential PET-MAD relaxed 112 starts, which were made by docking it at random sites. It then tried 96 changes to the lowest. Another learned potential relaxed 144 more starts. DFT relaxed 5 of the proposed structures.", "known_errors": ["Against 9 binding energies of H, O and small molecules on Ru, Rh and Ir, derived from measurements, the mean absolute error was 0.33 eV (29% of the mean size) in rev-vdW-DF2, 0.49 (43%) in r²SCAN+rVV10, 0.33 (29%) in optB88-vdW and 0.29 (25%) in RPBE. In rev-vdW-DF2, all of them were too strong. RPBE's error is mostly that of NH₃ and two alkanes, which it binds too weakly or not at all. In rev-vdW-DF2, 7 differences between them of over 0.2 eV (0.61 on average) were 25% off, and 100% had the right sign. So rev-vdW-DF2 missed our pass mark (0.2 eV and 25%, with differences under 50% off and 85% right in sign). Trends between faces are barely tested. No measured case had a halogen, a precursor or a large ligand, or was on Mo or a compound.", "In all 26 whole reactions that were checked against tabulated enthalpies (of metal halides, carbonyls and RuO₄), all four methods put the way from the gaseous precursor to the film too far uphill, by a mean 1.6 to 1.9 eV a molecule (47% to 57% of the mean size). Their spread doesn't show this error, and how it's shared among the steps is unknown.", "A random 75 early fragments were searched again, about three times as hard and from another seed. In rev-vdW-DF2 that found a state over 0.1 eV lower (3% of a mean formation energy) in 6 of them, by at most 0.8 eV. The larger ones among them had had about 50 to 65 starts on PET-MAD, where later ones have 112."], "first_starts_that_became_something_else_on_PET-MAD": {"Al(Cp)* + 2 I*": 41, "AlCpI* + I*": 30}, "adsorption_energy_eV": {"reaction": "AlCpI2(g) → AlCpI2*", "rev-vdW-DF2": -2.46, "r²SCAN+rVV10": -2.38, "optB88-vdW": -2.54, "RPBE": -0.89, "range": "1.65 eV, 80% of their mean size (0.16 eV without RPBE)", "signs": "agree"}, "formation_energy_eV": {"reaction": "Al(solid) + 5 CH4(g) + 2 HI(g) → AlCpI2* + 8.5 H2(g)", "rev-vdW-DF2": 1.43, "r²SCAN+rVV10": 2.07, "optB88-vdW": 1.14, "RPBE": 3.73, "range": "2.59 eV, 124% of their mean size (0.93 eV without RPBE)", "signs": "agree"}, "desorption": {"about": "Whole, by detailed balance with an ideal gas, assuming that every collision sticks with no barrier, on 15 sites a nm². It may react sooner. The adsorbate's atoms vibrate harmonically on a rigid slab, with imaginary modes and those under 50 cm⁻¹ raised to that, which understates the entropy of what is loosely bound.", "°C": [200, 300, 400], "rev-vdW-DF2_zero_point_change_on_adsorbing_eV": -0.04, "free_energy_of_adsorption_at_10_Pa_eV": {"rev-vdW-DF2": [-1.11, -0.84, -0.56], "r²SCAN+rVV10": [-1.03, -0.76, -0.49], "optB88-vdW": [-1.19, -0.92, -0.65], "RPBE": [0.45, 0.73, 1.0]}, "log10_rate_constant_per_s": {"rev-vdW-DF2": [-8.2, -3.8, -0.7], "r²SCAN+rVV10": [-7.3, -3.1, -0.1], "optB88-vdW": [-9.1, -4.5, -1.3], "RPBE": [8.5, 10.0, 11.0], "range": [17.6, 14.5, 12.3], "range_without_RPBE": [1.8, 1.4, 1.2]}}, "in_rev-vdW-DF2": {"bonded": "Al to 2 Al and 1 Sc; C to 1 Sc; I to 1 Sc (×2)", "bonds_to_the_slab_Å": {"Al1–Al(s)": [2.59, 2.96], "Al1–Sc(s)": [3.19], "C4–Sc(s)": [2.69], "I12–Sc(s)": [3.05], "I13–Sc(s)": [3.04]}, "own_bonds_Å": {"C2–C4": 1.44, "C4–C6": 1.39, "Al1–C8": 2.09, "C6–C8": 1.46, "C2–C10": 1.38, "C8–C10": 1.46, "Al1–I12": 2.8, "Al1–I13": 2.67}, "bader_charge_e": -1.01, "bader_charges_e": {"Al1": 1.09, "C2": -0.08, "C4": -0.18, "C6": -0.08, "C8": -0.52, "C10": -0.06, "I12": -0.66, "I13": -0.71}, "work_function_eV": {"clean": 4.43, "with_it": 4.38}, "d_band_centre_of_the_bonded_atoms_when_clean_eV": 1.95, "largest_move_of_a_slab_atom_Å": 0.23, "wavenumbers_cm-1": "28 29 39 47 63 69 75 95 105 117 154 177 221 255 365 581 630 709 745 754 815 817 869 880 961 983 1021 1053 1096 1218 1288 1367 1398 1465 3003 3020 3099 3126 3130", "poses_and_their_eV_above_it_on_the_structures_mesh": [["Al to 2 Al and 1 Sc; C to 1 Sc; I to 1 Sc (×2)", 0.0], ["Al to 2 Al and 1 Sc; C to 1 Sc; I to 1 Sc (×2)", 0.05]], "structure_Å": "Al1 0.00 0.00 2.11; C2 -0.84 3.46 2.92; H3 -1.57 4.25 2.74; C4 0.58 3.57 2.66; H5 1.10 4.49 2.36; C6 1.20 2.40 3.07; H7 2.27 2.20 3.08; C8 0.17 1.49 3.56; H9 0.38 0.82 4.41; C10 -1.09 2.23 3.48; H11 -2.06 1.85 3.80; I12 2.50 -1.14 2.67; I13 -1.86 -1.67 3.05; Sc(s) -1.91 -1.47 0.01; Al(s) 0.91 -1.59 -0.22; Al(s) -0.52 1.08 -0.19; Sc(s) 0.95 3.54 0.00; Sc(s) 3.81 -1.46 -0.07"}, "run_times": ["a search for a fragment's poses with the learned potential PET-MAD (77 atoms): 1,059 s on 16 vCPUs (AMD EPYC).", "relaxations with a learned potential, and not DFT (77 atoms): 10 s on one shared H100.", "rev-vdW-DF2 relaxation of a slab, 6 runs (64 to 77 atoms): 17 to 189 s each on 16 vCPUs (AMD EPYC).", "rev-vdW-DF2 single point on a slab, with a search for lower electronic states, 3 runs (64 to 77 atoms): 14 to 230 s each on 16 vCPUs (AMD EPYC).", "r²SCAN+rVV10 single point on a slab, with a search for lower electronic states, 2 runs (64 to 77 atoms): 59 to 130 s each on 16 vCPUs (AMD EPYC).", "optB88-vdW single point on a slab, with a search for lower electronic states, 2 runs (64 to 77 atoms): 23 to 29 s each on 16 vCPUs (AMD EPYC).", "RPBE single point on a slab, with a search for lower electronic states, 2 runs (64 to 77 atoms): 12 to 41 s each on 16 vCPUs (AMD EPYC).", "rev-vdW-DF2 force constants of an adsorbate by finite differences in the DFT code, 3 runs (77 atoms): 215 to 320 s each on 16 vCPUs (AMD EPYC)."]}